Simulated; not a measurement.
{"formula": "Ba5Re3O15Cl", "space_group": "P6_3cm", "property": "point defect", "of": {"defect": "O vacancy", "site": ["O", "12d", 0.1316, 0.3897, 0.9353]}, "method": {"name": "r²SCAN supercell at one k-point, searched from several starting structures in PBEsol, relaxed in VASP, given its energies by single points in our DFT code, corrected for its size, and set against HSE06's band edges", "program": "VASP 6.6.1 for the supercells' structures, with our DFT code for their energies, our DFT code for the band edges and the permittivity, and pydefect 0.10.1 for the correction", "known_error": "Seven anion vacancies' levels were 0.6 eV from measured ones on average; formation energies were 0.5 eV off for Schottky and Frenkel pairs, nearly all in halides, and a like calculation of neutral oxygen vacancies was 0.8 eV off. All those tests but the oxygen vacancies' had VASP's energies for the supercells, and not our DFT code's. The cells weren't relaxed again in our DFT code, which would usually change the energies only slightly. A capture's relaxation and emission peak are more sensitive to that."}, "notes": ["The remaining notes are on the crystal's structure and ground state.", "The gap in r²SCAN is typically 20 to 30% too narrow, by our tests."], "caution": "Some of these results are doubtful; see the notes after them.", "values": {"host_band_gap_eV": 4.1, "stable_charges": [2, 1, 0], "further_charges_may_be_stable": true, "transition_levels": [{"charges": "+2/+1", "above_valence_band_eV": 2.43, "below_conduction_band_eV": 1.67}, {"charges": "+1/0", "above_valence_band_eV": 3.11, "below_conduction_band_eV": 0.99}], "formation_energy_with_fermi_level_at_valence_band_top_eV": {"+2": -5.12, "+1": -2.69, "0": 0.41}, "formation_energy_with_fermi_level_in_mid_gap_eV": -1.02, "growth_for_these_energies": {"favours_the_defect": "most", "chemical_potentials_from_elements_at_0_K_eV": {"O": -2.92}, "in_equilibrium_with": ["elemental Re", "solid Ba₁₁Re₄O₂₄ (structure by analogy)", "solid Ba₃ReO₅Cl₂ from OQMD"]}, "opposite_growth": {"chemical_potentials_from_elements_at_0_K_eV": {"O": -1.1}, "in_equilibrium_with": ["O₂ gas at 1000 K and 1 bar"], "adds_to_formation_energy_eV": 1.82}, "unpaired_electrons": {"+2": 0, "+1": 1, "0": 0}, "capture_of_a_carrier": {"charge_before": 1, "captures": "hole", "zero_phonon_line_eV": 2.43, "relaxation_energy_eV": null, "mean_phonon_energy_meV": null, "huang_rhys_factor": null, "classical_barrier_to_nonradiative_capture_eV": null, "emission_peak_if_radiative_eV": null, "emission_width_at_300_K_eV": null}}, "structure": {"cell": {"a": 10.963, "c": 7.811}, "sites": [["Ba", "4b", "1/3", "2/3", 0], ["Ba", "6c", 0.2632, 0, 0.2396], ["Re", "6c", 0.3916, 0, 0.7946], ["O", "6c", 0.2965, 0, 0.6165], ["O", "12d", 0.1304, 0.5527, 0.2551], ["O", "12d", 0.1316, 0.3897, 0.9353], ["Cl", "2a", 0, 0, 0.4565]], "relaxed_in": "r²SCAN", "starting_structure": "a calculated one from the Materials Project"}, "ground_state": {"method": "r²SCAN", "program": "our DFT code", "energy_above_hull_meV_per_atom": 0, "magnetic_order": "none"}, "notes_on_the_results": {"notes": ["Charges from +2 to 0 were calculated, in a supercell of 96 atoms whose images lie 11.0 Å apart. There, at one mean-value k-point, away from Γ, VASP relaxed seven defect structures with PBEsol, and then, with r²SCAN, the best at each charge that the defect held. A relaxation stops, often at its first step in the second functional, once it is predicted to gain under 4 meV more in the first or 8 meV in the second, and that gain is counted. One that runs out of steps may have up to 50 meV left. The size correction (after Kumagai and Oba) uses a static permittivity of 10.9 to 12.0 by axis. Of the two sites on which it settled, it is on the one that is lowest at a charge of +2, by 0.16 eV in PBEsol. Its other charges were started only there, and on another site its levels may differ.", "Aligned by the mean electrostatic potential, HSE06's valence-band top lies 0.75 eV below r²SCAN's, and its conduction-band bottom 0.34 eV above r²SCAN's, whose gap is 3.01 eV with the supercell's settings. These values leave out spin–orbit coupling, which narrows the ground state's gap by 0.03 eV. Unless it is said below, a deep level stays put while those edges move, so its depth changes by that edge's shift.", "The formation energies and levels are from single points in our DFT code with r²SCAN, at the same k-point, on the structures that VASP relaxed: the perfect cell's and the defect's at charges of +2, +1 and 0. The elements' energies are our DFT code's too, as the chemical potentials are. The structures, the spins, the orbitals that decide which states count and the relaxation that follows a capture are VASP's. So are r²SCAN's own gap and band edges above, and the energy by which the perfect crystal traps a carrier, which therefore compares only roughly with the energies here.", "At a charge of +2, its nearest Re (at first 1.82 Å away) moves about 0.25 Å outwards. At a charge of +1, with one unpaired electron and 69% of the atoms' spin on one Re, its nearest Re (at first 1.82 Å away) moves about 0.25 Å outwards. At a charge of 0, its nearest Re (at first 1.82 Å away) moves about 0.25 Å outwards.", "At a charge of +1 the defect can capture a hole from the valence-band top, which frees 2.43 eV. The energy that the atoms then give to phonons is uncertain, since before they move the captured carrier may lie partly in a band, so it isn't given, and nor is what follows from it. Any error in HSE06's gap passes into these energies. The hole is taken from its band's edge, though by this method it first traps itself in this crystal, by at least 0.99 eV, which would lower the zero-phonon line by as much.", "It didn't settle on every site, so a lower one may have been missed. No run was made at a negative charge, since the search stops where PBEsol shows no level of the defect's own for more electrons, so such a state isn't ruled out.", "Cl₂ and O₂ are taken as no richer than at 1000 K and 1 bar, and all else is at 0 K. With the Fermi level less than 2.69 eV above the valence-band top its energy is below zero, so it would form until it had pushed the Fermi level back.", "HSE06 often makes so wide a gap too narrow, by a few tenths of an eV or, in the widest, by over 2 eV, so levels may lie further from one edge or both than is given, and one just inside the true gap may be missed. The edges' error also passes into the formation energies of charged states, and of those with a shallow or localised carrier."]}, "run_times": {"this_property": ["Our DFT code, r²SCAN single point (48 atoms, 3×3×3 k-mesh): 29 s on 4 vCPUs (AMD EPYC 9R45).", "Our DFT code, HSE06 single point with band energies (48 atoms, 12 k-points, bands at 1 k-point): 3.5 min on 32 vCPUs (Intel Xeon).", "Our DFT code, r²SCAN single point with band energies (48 atoms, 36 k-points, bands at 4 k-points): 27 s on 16 vCPUs (Intel Xeon).", "Our DFT code, r²SCAN DFPT Γ-point phonons, permittivity and Born charges with their ground state (48 atoms, 3×3×3 k-mesh, further k-points of its own for the field's response): 11 s on one H100 GPU.", "pydefect, finite-size charge corrections, 9 runs: 2 to 3 s each on 4 vCPUs (AMD EPYC), summing to 19 s.", "Our DFT code, r²SCAN single point, 4 runs (1 k-point): from 31 s (96 atoms) to 75 s (95 atoms, spin-polarised, charged cell) on 4 vCPUs (Intel Xeon), summing to 3.6 min.", "Its runs, timed or not, include those on the perfect crystal, and any on an element, but not those behind its hull of competing phases."]}}